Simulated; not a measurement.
{"material": "amorphous SiO₂/largely crystalline HfO₂ with an oxide layer of 75% Sr and 25% Ta", "family": "dipole layers between amorphous silica and largely crystalline hafnia", "design": {"dopant": "Sr", "codopant": "Ta", "share": 25}, "added_cations_1e14_per_cm2": {"Sr": 5.44, "Ta": 1.81}, "method": "Learned potentials made this structure. NEP89 quenched the two films, and PET-MAD relaxed them, and then, with every mass set to 25 u, melted the middle of the stack at 5000 K, held it at 3200 K for 4.5 ps, cooled it to 1400 K in 9 ps and then to 100 K, and relaxed it. r²SCAN at 500 eV (PAW, Γ point, dipole correction) then relaxed it for up to 12 steps, towards 0.12 eV/Å. Atoms tagged 0 stayed where the potentials put them, and those tagged 2 moved as one body. The undoped stacks' and crystalline oxides' values were calculated beforehand in the DFT code, with the same PAW files. A threshold shift is the vacuum step of a blank, which is the same stack with a layer of HfO₂, less this stack's.", "check_against_measurements": "This method missed its check: for six elements, differences between mean shifts were 0.32 V off, where 0.25 was allowed and predicting no change gives 0.44. That supports a large change's direction, and not its size. The other quantities are unchecked. Measured with Sr alone, in other stacks: the most negative of five caps of unknown dose (Kirsch et al., Applied Physics Letters, 2008), whose shifts were 0.25 to 0.6 V in size (Sivasubramani et al., VLSI Symposium 2007).", "limits": "There is no silicon channel, gate metal or fixed charge, and the layer was put at the interface by hand. The potentials have no explicit long-range electrostatics. PET-MAD's energies favour large dipoles more than r²SCAN's do, so it probably exaggerates differences between layers. The slab's free faces can set its gap. The melt's height is fixed by an assumed volume for each oxide, which the added thickness mostly repeats.", "note": "This is one small glass. Its step scatters from glass to glass by 0.6 to 1.2 V, depending on the layer, so only the mean of many is a prediction. A state's shares are as the DFT code divides it among the atoms, and another division would give other shares.", "zero_of_the_shifts": "The blank only adds HfO₂ to HfO₂, which should shift nothing, yet its vacuum step lies 0.26 ± 0.05 V from that of the stack with no layer, for an unknown cause. So the zero of these shifts is unsure by about that much, and those from the blank were mostly more negative than the measured ones.", "threshold_shift_of_all_cells_V": {"mean": -0.908, "standard_error": 0.078, "cells": 128, "mean_from_the_stack_with_no_layer": -0.643}, "r2SCAN": {"vacuum_step_hafnia_less_silica_eV": -0.577, "slab_gap_eV": 4.226, "highest_filled_state_shares": {"O": 0.94, "Si": 0.0, "Hf": 0.02, "Sr": 0.04, "Ta": 0.0}, "lowest_empty_state_shares": {"O": 0.56, "Si": 0.05, "Hf": 0.06, "Sr": 0.15, "Ta": 0.17}, "threshold_shift_V": -0.792, "largest_force_left_eV_per_angstrom": 0.098, "dopants": {"Sr": {"effective_coordination_number": 5.39, "oxygen_bond_angstrom": 2.537, "share_of_its_oxygens_on_Si": 0.43, "share_of_its_oxygens_on_Hf": 0.52}, "Ta": {"effective_coordination_number": 5.21, "oxygen_bond_angstrom": 1.948, "share_of_its_oxygens_on_Si": 0.27, "share_of_its_oxygens_on_Hf": 0.55}}, "Si_O_Si_bridges": 43, "oxygens_on_one_Si": 10, "O_O_bonds": 0}, "structure_from_the_learned_potentials": {"cell_angstrom": [10.5, 10.5, 29.0], "elements": "O O Si O O O O Si Si O O Si O O O Si O O Si Si Si O O Si O O O Si O O Si Si O O O O O Si Si O O O Si Si O O Si O O Si O O O O O O O O O Si O Si Si O O O O Si Si O O Si Hf O O O Hf Hf O O O Hf O Hf O Hf Hf O O Hf Hf O O O O Hf O O O O Hf Hf O Hf Hf O O O O O O O O O Hf Hf Hf Hf O O O O O Hf O O Hf O O O O Hf O O O Hf Hf O O O Hf O O O O Sr O Ta Sr O O Ta Sr O O Sr O O O O Sr Sr O", "tags": "1000101110101100011011011111001100111011010100010001010111100101000010001122121211112122222221222112121221121122111212221221111111121222112212211111111111111111111", "positions_angstrom": [[7.896, 9.812, 10.419], [0.514, 7.755, 7.921], [7.578, 5.099, 5.959], [5.448, 2.96, 7.313], [9.892, 4.964, 11.522], [6.96, 9.418, 5.742], [9.645, 7.92, 11.356], [8.829, 3.62, 11.571], [2.554, 0.6, 9.295], [1.35, 4.02, 5.375], [1.702, 10.22, 13.313], [0.034, 3.964, 6.359], [1.253, 1.578, 9.306], [3.98, 9.293, 12.369], [3.249, 5.728, 5.605], [6.077, 6.374, 8.213], [7.47, 6.648, 5.385], [1.772, 8.083, 11.613], [10.275, 1.234, 9.877], [3.808, 7.034, 6.369], [5.933, 2.993, 10.697], [7.372, 3.795, 10.83], [5.039, 7.69, 5.54], [9.142, 9.491, 11.47], [9.68, 2.469, 10.736], [10.368, 10.443, 10.856], [6.449, 1.501, 10.371], [6.327, 6.4, 11.393], [6.71, 7.757, 7.646], [0.316, 5.029, 7.551], [6.649, 0.069, 9.679], [2.359, 9.554, 12.032], [4.504, 6.445, 7.743], [2.979, 3.756, 7.446], [5.062, 2.866, 12.041], [2.665, 0.145, 10.843], [9.612, 6.258, 9.373], [4.164, 3.02, 8.27], [9.267, 6.404, 10.931], [8.743, 3.202, 13.098], [4.05, 3.232, 5.122], [1.78, 6.179, 9.622], [5.555, 2.891, 5.707], [9.289, 1.022, 17.148], [9.461, 0.794, 8.553], [3.743, 1.508, 8.679], [9.966, 0.881, 7.024], [5.306, 9.711, 10.011], [0.534, 10.145, 6.711], [2.902, 4.169, 5.855], [2.411, 9.718, 8.45], [6.181, 6.226, 9.792], [6.595, 4.036, 5.195], [7.875, 6.207, 11.705], [0.008, 2.388, 6.747], [9.065, 9.899, 12.998], [6.094, 7.955, 11.802], [2.788, 5.646, 12.003], [3.916, 7.539, 10.399], [0.559, 6.25, 8.562], [9.084, 4.483, 5.793], [4.834, 8.664, 11.126], [1.488, 8.949, 7.365], [4.865, 3.647, 9.617], [8.576, 0.774, 6.213], [6.12, 1.372, 5.532], [6.996, 5.216, 7.494], [7.029, 0.372, 6.468], [2.57, 6.797, 10.917], [2.605, 8.134, 6.479], [6.599, 0.377, 8.092], [6.583, 7.89, 6.022], [2.231, 3.982, 19.158], [5.657, 5.154, 16.563], [6.518, 5.607, 23.87], [1.598, 0.359, 22.064], [5.233, 3.64, 19.969], [2.71, 9.106, 22.346], [5.345, 9.154, 20.0], [9.375, 3.857, 21.865], [3.349, 1.942, 15.991], [0.246, 5.435, 16.838], [10.496, 0.694, 18.227], [8.825, 3.764, 19.106], [4.075, 2.109, 23.834], [1.558, 8.972, 18.556], [0.123, 0.355, 23.451], [4.128, 0.359, 21.87], [9.324, 2.108, 23.825], [2.712, 2.108, 22.354], [7.959, 5.606, 22.342], [9.322, 5.611, 23.821], [6.519, 9.102, 23.87], [5.611, 1.75, 20.071], [1.266, 2.107, 23.878], [5.374, 0.353, 23.455], [4.126, 3.856, 21.87], [2.838, 9.058, 20.252], [0.066, 9.135, 19.952], [6.845, 3.854, 22.063], [4.195, 7.375, 19.686], [5.373, 7.354, 23.448], [0.21, 7.242, 18.239], [5.373, 3.855, 23.456], [7.961, 2.106, 22.347], [8.396, 5.655, 20.09], [7.916, 7.659, 18.16], [1.596, 3.857, 22.064], [2.878, 7.532, 18.213], [2.637, 0.303, 18.469], [9.373, 7.355, 21.858], [6.846, 0.355, 22.06], [2.854, 5.539, 20.185], [5.448, 7.632, 17.881], [4.02, 3.986, 16.246], [0.121, 3.856, 23.453], [6.602, 9.221, 18.469], [2.709, 5.608, 22.348], [1.265, 5.609, 23.872], [9.377, 0.36, 21.863], [0.783, 6.754, 15.434], [4.124, 7.354, 21.864], [6.518, 2.103, 23.874], [4.16, 0.42, 19.801], [8.523, 2.069, 20.193], [2.882, 2.297, 20.229], [9.295, 0.233, 19.788], [6.828, 3.911, 18.798], [4.117, 3.572, 18.318], [2.226, 4.704, 17.155], [8.131, 0.06, 17.937], [0.12, 7.356, 23.445], [8.014, 9.159, 20.172], [1.592, 7.357, 22.053], [4.076, 9.104, 23.82], [7.959, 9.105, 22.34], [6.736, 5.903, 18.091], [1.937, 9.467, 16.508], [6.843, 7.356, 22.053], [1.267, 9.103, 23.87], [9.305, 7.443, 19.628], [9.325, 9.107, 23.815], [4.074, 5.609, 23.825], [8.646, 5.222, 17.402], [5.054, 3.366, 14.54], [4.115, 1.121, 13.566], [3.404, 5.279, 14.702], [4.057, 4.299, 13.125], [3.5, 7.43, 15.899], [5.087, 0.082, 17.826], [5.512, 5.808, 19.771], [3.488, 0.21, 16.672], [10.411, 1.488, 13.523], [5.431, 5.477, 12.324], [9.612, 0.625, 15.647], [0.924, 5.103, 13.61], [10.304, 4.156, 15.434], [8.777, 2.533, 17.377], [2.575, 3.156, 13.131], [0.282, 4.207, 18.82], [7.892, 3.775, 15.426], [0.035, 8.967, 14.883], [4.314, 9.787, 15.311]]}, "structure_after_r2SCAN": {"cell_angstrom": [10.5, 10.5, 29.0], "elements": "O O Si O O O O Si Si O O Si O O O Si O O Si Si Si O O Si O O O Si O O Si Si O O O O O Si Si O O O Si Si O O Si O O Si O O O O O O O O O Si O Si Si O O O O Si Si O O Si Hf O O O Hf Hf O O O Hf O Hf O Hf Hf O O Hf Hf O O O O Hf O O O O Hf Hf O Hf Hf O O O O O O O O O Hf Hf Hf Hf O O O O O Hf O O Hf O O O O Hf O O O Hf Hf O O O Hf O O O O Sr O Ta Sr O O Ta Sr O O Sr O O O O Sr Sr O", "tags": "1000101110101100011011011111001100111011010100010001010111100101000010001122121211112122222221222112121221121122111212221221111111121222112212211111111111111111111", "positions_angstrom": [[7.88, 9.774, 10.368], [0.514, 7.755, 7.921], [7.578, 5.099, 5.959], [5.448, 2.96, 7.313], [9.862, 4.956, 11.504], [6.96, 9.418, 5.742], [9.625, 7.922, 11.326], [8.804, 3.615, 11.538], [2.552, 0.604, 9.297], [1.35, 4.02, 5.375], [1.613, 10.186, 13.276], [0.034, 3.964, 6.359], [1.249, 1.575, 9.302], [3.925, 9.262, 12.363], [3.249, 5.728, 5.605], [6.077, 6.374, 8.213], [7.47, 6.648, 5.385], [1.739, 8.081, 11.542], [10.272, 1.232, 9.874], [3.808, 7.034, 6.369], [5.93, 2.984, 10.693], [7.358, 3.806, 10.786], [5.039, 7.69, 5.54], [9.109, 9.485, 11.435], [9.666, 2.472, 10.706], [10.346, 10.435, 10.841], [6.463, 1.497, 10.364], [6.31, 6.396, 11.389], [6.71, 7.757, 7.646], [0.316, 5.029, 7.551], [6.631, 0.062, 9.677], [2.311, 9.54, 12.009], [4.504, 6.445, 7.743], [2.979, 3.756, 7.446], [5.062, 2.849, 12.035], [2.652, 0.154, 10.846], [9.61, 6.253, 9.365], [4.164, 3.02, 8.27], [9.248, 6.4, 10.921], [8.688, 3.182, 13.055], [4.05, 3.232, 5.122], [1.793, 6.162, 9.59], [5.555, 2.891, 5.707], [9.097, 1.039, 17.079], [9.461, 0.794, 8.553], [3.743, 1.508, 8.679], [9.966, 0.881, 7.024], [5.284, 9.718, 10.026], [0.534, 10.145, 6.711], [2.902, 4.169, 5.855], [2.411, 9.718, 8.45], [6.186, 6.233, 9.786], [6.595, 4.036, 5.195], [7.86, 6.219, 11.707], [0.008, 2.388, 6.747], [8.973, 9.905, 12.951], [6.059, 7.944, 11.811], [2.764, 5.658, 11.98], [3.91, 7.534, 10.371], [0.559, 6.25, 8.562], [9.084, 4.483, 5.793], [4.805, 8.657, 11.127], [1.488, 8.949, 7.365], [4.86, 3.646, 9.614], [8.576, 0.774, 6.213], [6.12, 1.372, 5.532], [6.996, 5.216, 7.494], [7.029, 0.372, 6.468], [2.56, 6.798, 10.886], [2.605, 8.134, 6.479], [6.599, 0.377, 8.092], [6.583, 7.89, 6.022], [2.054, 3.995, 19.091], [5.49, 5.174, 16.523], [6.306, 5.636, 23.794], [1.387, 0.388, 21.988], [5.074, 3.694, 19.92], [2.498, 9.135, 22.27], [5.143, 9.186, 19.931], [9.164, 3.886, 21.789], [3.178, 1.954, 15.899], [0.088, 5.449, 16.795], [10.305, 0.704, 18.154], [8.648, 3.785, 19.051], [3.864, 2.138, 23.758], [1.362, 9.01, 18.493], [-0.088, 0.385, 23.375], [3.917, 0.389, 21.794], [9.112, 2.138, 23.749], [2.501, 2.138, 22.279], [7.748, 5.635, 22.266], [9.111, 5.641, 23.745], [6.307, 9.131, 23.794], [5.404, 1.796, 20.022], [1.055, 2.136, 23.802], [5.162, 0.382, 23.379], [3.914, 3.885, 21.795], [2.63, 9.09, 20.175], [-0.135, 9.162, 19.886], [6.633, 3.883, 21.987], [4.0, 7.409, 19.611], [5.161, 7.383, 23.372], [0.015, 7.272, 18.168], [5.162, 3.884, 23.38], [7.75, 2.135, 22.272], [8.204, 5.688, 20.003], [7.732, 7.697, 18.098], [1.384, 3.886, 21.989], [2.684, 7.574, 18.135], [2.452, 0.34, 18.387], [9.162, 7.385, 21.783], [6.634, 0.384, 21.985], [2.656, 5.567, 20.101], [5.262, 7.659, 17.813], [3.878, 3.992, 16.217], [-0.091, 3.886, 23.378], [6.399, 9.251, 18.404], [2.498, 5.638, 22.272], [1.054, 5.638, 23.796], [9.166, 0.39, 21.787], [0.673, 6.753, 15.383], [3.912, 7.383, 21.788], [6.307, 2.132, 23.798], [3.964, 0.464, 19.733], [8.329, 2.091, 20.119], [2.651, 2.302, 20.153], [9.097, 0.255, 19.719], [6.661, 3.947, 18.74], [3.952, 3.586, 18.268], [2.068, 4.711, 17.09], [7.934, 0.084, 17.852], [-0.091, 7.385, 23.37], [7.808, 9.198, 20.098], [1.381, 7.386, 21.978], [3.864, 9.134, 23.744], [7.748, 9.134, 22.264], [6.575, 5.939, 18.036], [1.746, 9.495, 16.434], [6.632, 7.385, 21.977], [1.056, 9.132, 23.794], [9.115, 7.478, 19.556], [9.113, 9.136, 23.74], [3.862, 5.638, 23.75], [8.476, 5.252, 17.315], [4.959, 3.364, 14.53], [4.059, 1.123, 13.526], [3.29, 5.258, 14.643], [4.004, 4.289, 13.085], [3.323, 7.445, 15.841], [4.899, 0.124, 17.757], [5.329, 5.853, 19.708], [3.304, 0.229, 16.602], [10.337, 1.483, 13.529], [5.417, 5.447, 12.29], [9.422, 0.631, 15.582], [0.878, 5.087, 13.597], [10.173, 4.171, 15.382], [8.611, 2.556, 17.314], [2.535, 3.139, 13.018], [0.106, 4.236, 18.745], [7.76, 3.793, 15.364], [-0.124, 8.948, 14.843], [4.157, 9.796, 15.259]]}, "run_times": ["melt and quench of 2 cells with the learned potential PET-MAD, 64 runs (163 atoms): 2,571 to 5,003 s each on 4 vCPUs (AMD EPYC, Intel Xeon).", "r²SCAN relaxation, 128 runs (163 atoms): 130 to 856 s each on 16 vCPUs (AMD EPYC, Intel Xeon).", "HSE06 single point, 4 runs (163 atoms): 419 to 709 s each on 16 vCPUs (AMD EPYC, Intel Xeon)."]}